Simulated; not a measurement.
{"formula": "CsF", "space_group": "Fm-3m", "property": "quasiparticle band gap", "method": {"name": "G₀W₀ from r²SCAN, without phonons or spin–orbit coupling, but for the values that name the coupling", "program": "dft", "known_error": "In our tests on 11 crystals to which it gave over 7 eV, G₀W₀ from r²SCAN missed the measured band gap by 0.45 eV on average and by up to 0.9, and was too wide in all five oxides and too narrow in three of four fluorides."}, "notes": ["For the gap with spin–orbit coupling, each band edge is moved as the coupling moves it in r²SCAN.", "Excitons absorb light below this gap: in our calculations on halides by 0.1 eV in a network with a narrow gap, as in PbI₂, and by 0.5 to 2.3 eV where the gap is wide or the complexes are separate, as in NaCl, LiF and Cs₂TiBr₆.", "The DFT code gives the quasiparticle levels, and our own scripts extrapolate them in plane waves and k-points and interpolate them onto a denser mesh of k-points."], "values": {"band_gap_eV": 9.05, "gap_type": "indirect", "valence_top_at": "X", "conduction_bottom_at": "Γ", "least_direct_gap_eV": 9.45, "least_direct_gap_at": "X", "numerical_error_eV": 0.09, "quasiparticle_weight_at_valence_top": 0.79, "quasiparticle_weight_at_conduction_bottom": 0.89, "gap_between_the_same_states_in_r²SCAN_eV": 6.14, "gap_between_the_same_states_with_bare_exchange_eV": 16.4, "band_gap_with_spin_orbit_eV": 9.04, "least_direct_gap_with_spin_orbit_eV": 9.41}, "measured": ["The measured band gap is 9.9 eV, at an unstated temperature, taken here to be of the form with space group Fm-3m (quoted by Aguado et al., arXiv:cond-mat/9809176, 1998).", "A measured gap includes the effects of vibrations and of spin–orbit coupling, which usually narrow it, and an optical one is lower again by the exciton's binding. Where the gap is indirect, a value that isn't said to be direct or indirect may be the lowest direct gap.", "Measured: band gap 9.9 eV.", "Measured: band gap 9.9 eV (rocksalt).", "Measured: band gap 9.8 eV (rock salt, mostly low-temperature values)."], "structure": {"cell": {"a": 6.012}, "sites": [["Cs", "4a", 0, 0, 0], ["F", "4b", 0.5, 0.5, 0.5]], "relaxed_in": "r²SCAN", "starting_structure": "a measured one from the Crystallography Open Database"}, "ground_state": {"method": "r²SCAN", "program": "dft", "energy_above_hull_meV_per_atom": 0, "band_gap_eV": 6.14, "magnetic_order": "none"}, "notes_on_the_results": {"notes": ["On 128 k-points, with the screening and the empty bands cut off at 100 eV, G₀W₀'s gap is an unconverged 8.33 eV. Extrapolating the mesh, from 64 and 128 points, changes that by −0.01 eV. Extrapolating the basis, by runs with harder PAW files and cutoffs of up to 600 eV on a coarser mesh, changes it by +0.73 eV. The numerical error is about ±0.09 eV, mostly from the basis.", "Leaving out phonons usually makes so wide a gap wider than the real one, but G₀W₀ itself can fall short here, and the two errors then partly cancel: against measured gaps with the phonons' narrowing removed, G₀W₀ from r²SCAN was 0.3 eV too narrow in MgO and 0.9 in LiF.", "Spin–orbit coupling changes r²SCAN's gap by under 0.02 eV."]}, "run_times": {"this_property": ["G₀W₀@r²SCAN quasiparticle energies with their ground state, 6 runs (2 atoms): from 5 s (2×2×2 k-mesh, 131 bands, 100 eV screening cutoff) to 30 s (2×2×2 k-mesh, 1,821 bands, 600 eV screening cutoff) on 4 vCPUs (AMD EPYC), summing to 72 s.", "r²SCAN+SOC single point with band energies (2 atoms, 6×6×6 k-mesh, with a search for the band edges over many further k-points): 5 s on 4 vCPUs (AMD EPYC).", "Together these used 5.1 vCPU-minutes."]}}